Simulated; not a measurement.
{"formula": "Ca3Fe2Si3O12", "space_group": "Ia-3d", "property": "the elastic constants, and the bulk, shear and Young's moduli", "method": {"name": "small strains, starting from the crystal as relaxed in PBE+D3", "program": "our DFT code", "run_in": "PBE+D3", "as_run": ["Our DFT code strained the relaxed crystal, in PBE+D3."], "in_general": "The cell is strained slightly along each independent direction, its atoms are relaxed, and the elastic constants are read from the stresses, in the ground state's own method and magnetic order. The moduli are Hill's means for a dense polycrystal at 0 K. They say how a perfect crystal gives at first, and nothing of when it yields or breaks. Our DFT code, VASP or ABINIT gives the forces and stresses, and our own scripts fit the constants to them. Outside our DFT code they also relax the atoms, and they correct VASP's stress for its cutoff."}, "notes": ["Our DFT code strained the relaxed crystal, in PBE+D3."], "values": {"bulk_modulus_in_GPa": 142, "shear_modulus_in_GPa": 78, "Young's_modulus_in_GPa": 199}, "structure": {"cell": {"a": 12.102}, "sites": [["Ca", "24c", 0.125, 0, 0.25], ["Fe", "16a", 0, 0, 0], ["Si", "24d", 0.375, 0, 0.25], ["O", "96h", 0.0392, 0.0499, 0.6558]], "relaxed_in": "PBE+D3", "starting_structure": "a measured one from the Crystallography Open Database"}, "notes_on_the_results": {"notes": ["Elastic constants in GPa (atoms relaxed under strains of about 1%): C₁₁ = 256, C₁₂ = 85.5, C₄₄ = 74.2.", "A polycrystal, by Hill's mean: bulk modulus 142 GPa, shear modulus 78.4 GPa, Young's modulus 199 GPa, Poisson's ratio 0.27."]}, "run_times": {"this_calculation": ["Our DFT code, PBE+D3 relaxation in a fixed cell for the elastic constants, 3 runs (160 atoms, 32 k-points, spin-polarised, 5 steps): 3.7 to 7.6 min each on 16 vCPUs, summing to 18 min."]}}